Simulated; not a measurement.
{"reaction": "ScCp2(NHMe) → ScCp2 + NHMe", "what": "Loss of NHMe from bis(cyclopentadienyl)(methylamido)scandium as a radical, in the gas", "ligands": {"Cp": "cyclopentadienyl", "NHMe": "methylamido"}, "about": "Each species is calculated as one uncharged molecule in vacuum, in its lowest form found, whatever its form in a real solid, liquid or vapour. Molecules are chosen to fill series, and some have never been made.", "series": ["Loss of NHMe from MCp2(NHMe) as a radical, in the gas", "Loss of X from ScCp2X as a radical, in the gas", "Loss of NHMe from Sc(NHMe)Z2 as a radical, in the gas"], "method": {"program": "The DFT code, in Gaussian basis sets, with all electrons and scalar relativity (X2C).", "structures": "Shapes, conformers and spins were searched with the learned potential OrbMol-v2. The lowest few of each spin were then relaxed in PBE0-D3(BJ), which also gave the harmonic vibrations. That used x2c-TZVPPall on C and H, and the energies' basis on other atoms.", "energies": "Single points on those structures, each with a search for lower electronic states, in x2c-TZVPPall (quadruple zeta from K on) with added diffuse functions, and with no counterpoise correction. Open shells are unrestricted, and so is a singlet where that lowers it. Each species has the spin that is lowest in ωB97M-V, which is the main method. ωB97M(2) is a double hybrid. Its second-order term can fail badly for a partly filled d shell, above all in the first row.", "CCSD(T)": "On restricted Hartree–Fock orbitals, in x2c-TZVPPall, plus MP2's change on going to x2c-QZVPPall with added diffuse functions. Hf to Hg instead have cc-pwCVTZ-PP and cc-pwCVQZ-PP, with core potentials. The valence is correlated, with any shells just under it, and the rest is frozen. It isn't extrapolated to a complete basis.", "thermal_terms": "An ideal gas at 1 bar, of rigid rotors with PBE0-D3(BJ)'s unscaled harmonic vibrations. The entropy of modes under about 100 cm⁻¹ is damped by Grimme's formula. Only one conformer counts, so entropies and free energies of floppy molecules are rough. All the methods share these terms, and the spin–orbit shift.", "charges_and_bond_orders": "Intrinsic charges and spin populations come from the DFT code's own form of intrinsic atomic orbitals, and bond orders are Wiberg–Mayer indices in similar orbitals.", "spin_orbit_coupling": "Only degenerate radicals' first-order lowering is counted, from their PBE0 orbitals, or for a free atom from the DFT code's built-in PBE atom."}, "check_against_measurements": "This reaction counts as unchecked, as the check had too few cases like it. On 30 measured transition metals' bond enthalpies (nearly all to F, Cl or methyl, and none of them to Zr or Hf), ωB97M-V is off by a mean of 18 kJ/mol (4.8%), and passes the marks that were set beforehand.", "check_of_the_search": "Of 139 random reactions that were searched again, with 2.5 times the effort and other random starts, 0 of 263 species and 2 of 32 saddles came out over 4 kJ/mol lower. The largest fall in a barrier was 41 kJ/mol (13%). The reaction enthalpies moved by a mean of 0.1 kJ/mol (0.04%). That leaves out 1 whose repeat hadn't ended.", "products_less_reactants": {"enthalpy_at_298_K_kJ_per_mol": {"ωB97M-V": 351.6, "PBE0-D3(BJ)": 341.4, "r²SCAN-D4": 345.1, "ωB97M(2)": 371.3, "CCSD(T)": 374.8}, "agreement": "The 5 values agree on its sign. They span 33 kJ/mol, or 9% of ωB97M-V's.", "its_parts_kJ_per_mol": {"ωB97M-V electronic energy": 367.8, "spin–orbit shift": -0.6, "PBE0-D3(BJ) zero-point energy": -20.4, "heating to 298 K": 4.8}, "PBE0-D3(BJ)_entropy_at_298_K_J_per_mol_K": 200, "ωB97M-V_Gibbs_energy_at_1_bar_kJ_per_mol": {"298 K": 292, "500 K": 253, "700 K": 214}, "D3(BJ)_dispersion's_part_of_PBE0's_value_kJ_per_mol": 18.4}, "the_broken_bond_in_PBE0-D3(BJ)": {"ligand": "NHMe", "distances_Å": {"Sc–N": 2.005}, "bond_order": 0.97, "relaxed_force_constant_N_per_m": 249, "ligand's_intrinsic_charge_e": -0.37, "ligand's_Bader_charge_e": -0.61, "electronic_energy_to_part_the_unrelaxed_fragments_kJ_per_mol": 378, "their_relaxation_afterwards_kJ_per_mol": {"the rest": -19, "the ligand": -1}}, "ceilings_on_the_rate": {"method": "A rough ceiling, as no path was searched: the equilibrium constant, times the rate at which the two products would rejoin if every collision of hard spheres 5 Å across did so, and at most kT/h. A barrier to rejoining, a change of spin or the need to line up makes the real rate lower, perhaps by powers of ten. It's the forward rate alone, in the high-pressure limit, so a small molecule at a reactor's pressure can be far slower, and a surface far faster. The rates aren't checked against measurements, and an error of 10 kJ/mol changes one 8-fold at 300 °C. The methods share their entropies, whose error can be tenfold too, and isn't in the spread.", "200 °C": {"log10_of_the_rate_per_s": {"ωB97M-V": -18.6, "PBE0-D3(BJ)": -17.5, "r²SCAN-D4": -17.9, "ωB97M(2)": -20.8, "CCSD(T)": -21.2}, "spread_across_methods_in_powers_of_ten": 3.7, "in_ωB97M-V": {"set_by": "the products' parting", "ΔH_kJ_per_mol": 351, "log10_of_the_prefactor_of_exp(−ΔH/RT)_per_s": 20.1}}, "300 °C": {"log10_of_the_rate_per_s": {"ωB97M-V": -11.9, "PBE0-D3(BJ)": -11.0, "r²SCAN-D4": -11.3, "ωB97M(2)": -13.7, "CCSD(T)": -14.0}, "spread_across_methods_in_powers_of_ten": 3.0, "in_ωB97M-V": {"set_by": "the products' parting", "ΔH_kJ_per_mol": 350, "log10_of_the_prefactor_of_exp(−ΔH/RT)_per_s": 20.0}}, "400 °C": {"log10_of_the_rate_per_s": {"ωB97M-V": -7.2, "PBE0-D3(BJ)": -6.5, "r²SCAN-D4": -6.7, "ωB97M(2)": -8.8, "CCSD(T)": -9.0}, "spread_across_methods_in_powers_of_ten": 2.6, "in_ωB97M-V": {"set_by": "the products' parting", "ΔH_kJ_per_mol": 349, "log10_of_the_prefactor_of_exp(−ΔH/RT)_per_s": 19.9}}}, "species": [{"species": "ScCp2(NHMe)", "name": "bis(cyclopentadienyl)(methylamido)scandium", "formula": "C11H14NSc", "spin": "singlet", "starts_relaxed": {"by the learned potential": 32, "by DFT, until clearly higher": 2}, "in_PBE0-D3(BJ)": {"bonds_to_the_centre": [{"ligand": "Cp", "count": 1, "binds": "by 5 of its 5 possible donor atoms", "distances_Å": {"Sc–C": [2.476, 2.477, 2.479, 2.481, 2.495]}, "sum_of_those_bonds'_orders": 0.97, "ligand's_intrinsic_charge_e": -0.46}, {"ligand": "Cp", "count": 1, "binds": "by 5 of its 5 possible donor atoms", "distances_Å": {"Sc–C": [2.463, 2.465, 2.472, 2.474, 2.489]}, "sum_of_those_bonds'_orders": 0.99, "ligand's_intrinsic_charge_e": -0.45}, {"ligand": "NHMe", "count": 1, "distances_Å": {"Sc–N": 2.005}, "bond_order": 0.97, "relaxed_force_constant_N_per_m": 249, "ligand's_intrinsic_charge_e": -0.37}], "angles_degrees": {"Cp–Sc–Cp": [138], "Cp–Sc–N": [110, 112]}, "centre's_charge_e": {"intrinsic": 1.28, "Bader": 1.85}, "dipole_moment_D": 0.34, "highest_filled_level_eV": -6.0, "orbital_gap_eV": 4.88, "zero_point_energy_kJ_per_mol": 583.9, "entropy_at_298_K_J_per_mol_K": 467, "strongest_harmonic_infrared_bands_[cm⁻¹,km/mol]": [[526, 62], [800, 358], [1043, 65], [1141, 97], [2980, 156]], "atoms_Å": "Sc 0.000 0.000 0.000; C -0.282 2.253 1.033; C -0.367 2.422 -0.362; C 0.897 2.118 -0.917; C 1.754 1.746 0.136; C 1.022 1.819 1.341; H -1.079 2.415 1.741; H -1.240 2.749 -0.910; H 1.154 2.156 -1.964; H 2.787 1.446 0.041; H 1.401 1.601 2.329; C -1.070 -1.296 1.813; C -0.784 -2.204 0.771; C -1.581 -1.860 -0.338; C -2.361 -0.739 0.018; C -2.053 -0.399 1.350; H -0.626 -1.296 2.797; H -0.067 -3.010 0.812; H -1.584 -2.354 -1.297; H -3.079 -0.237 -0.615; H -2.488 0.411 1.913; C 1.432 -2.264 -1.812; N 1.249 -0.947 -1.250; H 2.408 -2.699 -1.559; H 1.354 -2.272 -2.908; H 0.674 -2.953 -1.437; H 1.980 -0.346 -1.610"}}, {"species": "ScCp2", "name": "bis(cyclopentadienyl)scandium", "formula": "C10H10Sc", "spin": "doublet", "⟨S²⟩_in_ωB97M-V": 0.751, "starts_relaxed": {"by the learned potential": 32, "by DFT, until clearly higher": 2}, "in_PBE0-D3(BJ)": {"bonds_to_the_centre": [{"ligand": "Cp", "count": 2, "binds": "by 5 of its 5 possible donor atoms", "distances_Å": {"Sc–C": [2.399, 2.401, 2.453, 2.457, 2.49]}, "sum_of_those_bonds'_orders": 1.05, "ligand's_intrinsic_charge_e": -0.58}], "angles_degrees": {"Cp–Sc–Cp": [179]}, "centre's_charge_e": {"intrinsic": 1.16, "Bader": 1.52}, "centre's_intrinsic_spin_population": 0.86, "dipole_moment_D": 0.36, "highest_filled_level_eV": -3.63, "orbital_gap_eV": 2.68, "zero_point_energy_kJ_per_mol": 435.0, "entropy_at_298_K_J_per_mol_K": 422, "strongest_harmonic_infrared_bands_[cm⁻¹,km/mol]": [[394, 21], [748, 80], [790, 176], [1004, 65], [1029, 53]], "atoms_Å": "Sc 0.000 0.000 0.000; C -1.691 0.811 1.496; C -2.271 -0.244 0.739; C -1.635 -1.451 1.122; C -0.672 -1.145 2.106; C -0.701 0.245 2.338; H -1.988 1.849 1.474; H -3.087 -0.151 0.038; H -1.858 -2.436 0.740; H -0.018 -1.855 2.593; H -0.088 0.781 3.047; C 0.988 1.532 -1.558; C 2.082 0.999 -0.831; C 2.183 -0.373 -1.136; C 1.160 -0.701 -2.049; C 0.415 0.475 -2.316; H 0.682 2.568 -1.576; H 2.735 1.550 -0.170; H 2.915 -1.058 -0.733; H 0.986 -1.676 -2.480; H -0.405 0.562 -3.012"}}, {"species": "NHMe", "name": "methylaminyl radical", "formula": "CH4N", "smiles": "C[NH]", "spin": "doublet", "⟨S²⟩_in_ωB97M-V": 0.754}], "run_times": ["search over shapes, conformers and spins, with the learned potential OrbMol-v2, 3 runs (6 to 27 atoms): 15 to 253 s each on 4 vCPUs (AMD EPYC).", "PBE0-D3(BJ) relaxations and vibrations, in the DFT code (27 atoms): 394 s on 16 vCPUs (AMD EPYC).", "single points in four functionals, with PBE0's charges and bond orders, in the DFT code (27 atoms): 165 s on 16 vCPUs (AMD EPYC).", "PBE0-D3(BJ) relaxations and vibrations, in the DFT code (21 atoms): 555 s on 8 vCPUs (AMD EPYC).", "single points in four functionals, with PBE0's charges and bond orders, in the DFT code (21 atoms): 391 s on 8 vCPUs (AMD EPYC).", "PBE0-D3(BJ) relaxations and vibrations, in the DFT code (6 atoms): 23 s on 4 vCPUs (AMD EPYC).", "single points in four functionals, with PBE0's charges and bond orders, in the DFT code (6 atoms): 20 s on 4 vCPUs (AMD EPYC).", "CCSD(T) in a triple-zeta basis, and MP2 in a quadruple-zeta one, in the DFT code, 2 runs (21 to 27 atoms): 49 to 139 s each on one H200.", "CCSD(T) in a triple-zeta basis, and MP2 in a quadruple-zeta one, in the DFT code (6 atoms): 11 s on 4 vCPUs (AMD EPYC).", "PBE0-D3(BJ) single points of the two unrelaxed fragments, in the DFT code (21 atoms): 39 s on 8 vCPUs (Intel Xeon)."]}